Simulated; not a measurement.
{"series": "Wet etching by water, with 3 further water molecules: MO(OH)₂–OMO(OH)₂", "what_changes": "the element M", "about": "These values are gathered from the members' own records, and the series may have further members that aren't given here. A pair of members is compared in the methods that have both. The methods disagree on it if two put it in opposite orders, each by more than any stated margin, and it's otherwise too close to tell if one is within that margin. Signs are counted likewise. A percentage is null where the mean size is within the margin. Agreement between methods doesn't show that they're right.", "quantities": [{"quantity": "the free-energy barrier at 25 °C, in kJ/mol, as the largest rise from the separate reactants, their complex or an intermediate", "methods_and_checks": ["Each cluster is a free molecule, whose name gives the bond that breaks after a dash, or as atoms 1 and 2 of its SMILES, and one step's rate isn't a film's etch rate. The functionals' values are def2-TZVPD single points by PySCF 2.15.1, in SMD water unless another continuum is named, on B3LYP-D4's structures, which a learned potential proposed, and with B3LYP-D4's vibrations. Any CCSD(T) is Psi4 1.11's DLPNO, with MP2's correction to the basis limit and ωB97M-V's solvation. The separate reactants are the cluster alone, and the etchant with its waters, each at 1 mol/L but for water, which is pure. Every method's barrier is along the path whose top is the lowest found by ωB97M-V, though it may start from a minimum beside that path, and every method's highest free energy is on that same path, which needn't be the lowest by the other methods. These calculations missed their check against measurements. ωB97M-V's barriers are 13 kJ/mol (17%) off on average for molecules in water, and order 49 of 53 clearly different pairs rightly, but its differences are about as far off as the measured ones are large. Against films' etch rates it's 27 kJ/mol (30%) off for Si, Ge and their compounds, and 44 (54%) too low for metals' oxides. It orders only 24 of 35 clear pairs of films rightly, and wrongly makes nitride faster than silica in dilute HF, and Ge slower than Si in H₂O₂.", "A metal starts with at most four neighbours here, fewer than it has in many solids, and so may react far more easily than its film. Its levels include its uptake of water, which is taken to be fast, so they aren't like for like with a nonmetal's. It can take up only the case's own few waters, which it shares with any second metal, so it may still have too few."], "members": [{"member": "VO(OH)₂–OVO(OH)₂", "note": "Hydrolysis. Its record lists a doubt.", "ωB97M-V": 44.9, "PBE0-D3(BJ)": 56.1, "r²SCAN-D4": 48.3, "LC-ωPBE-D3(BJ)": 46.1, "ωB97M-V in C-PCM": 50.4}, {"member": "NbO(OH)₂–ONbO(OH)₂", "note": "Hydrolysis.", "ωB97M-V": 42.4, "PBE0-D3(BJ)": 33.5, "r²SCAN-D4": 37.4, "LC-ωPBE-D3(BJ)": 39.3, "ωB97M-V in C-PCM": 50.3}, {"member": "TaO(OH)₂–OTaO(OH)₂", "note": "Hydrolysis.", "ωB97M-V": 56.1, "PBE0-D3(BJ)": 52.1, "r²SCAN-D4": 54.6, "LC-ωPBE-D3(BJ)": 56.1, "ωB97M-V in C-PCM": 68.7}], "agreement": {"margin": 4.0, "all methods": {"on_each_member's_sign": {"agree": 3, "disagree": 0}, "on_each_pair's_order": {"agree": 1, "disagree": 0, "too_close_to_tell": 2}}, "PBE0-D3(BJ) against ωB97M-V": {"on_each_member's_sign": {"agree": 3, "disagree": 0}, "on_each_pair's_order": {"agree": 1, "disagree": 0, "too_close_to_tell": 2}, "mean_difference": -0.567, "mean_absolute_difference_as_percent_of_the_mean_size": 16.8, "mean_absolute_difference_in_changes_between_members_as_percent_of_their_mean_size": 146.7}, "r²SCAN-D4 against ωB97M-V": {"on_each_member's_sign": {"agree": 3, "disagree": 0}, "on_each_pair's_order": {"agree": 2, "disagree": 0, "too_close_to_tell": 1}, "mean_difference": -1.03, "mean_absolute_difference_as_percent_of_the_mean_size": 6.9, "mean_absolute_difference_in_changes_between_members_as_percent_of_their_mean_size": 61.3}, "LC-ωPBE-D3(BJ) against ωB97M-V": {"on_each_member's_sign": {"agree": 3, "disagree": 0}, "on_each_pair's_order": {"agree": 2, "disagree": 0, "too_close_to_tell": 1}, "mean_difference": -0.633, "mean_absolute_difference_as_percent_of_the_mean_size": 3.0, "mean_absolute_difference_in_changes_between_members_as_percent_of_their_mean_size": 31.4}, "ωB97M-V in C-PCM against ωB97M-V": {"on_each_member's_sign": {"agree": 3, "disagree": 0}, "on_each_pair's_order": {"agree": 2, "disagree": 0, "too_close_to_tell": 1}, "mean_difference": 8.67, "mean_absolute_difference_as_percent_of_the_mean_size": 18.1, "mean_absolute_difference_in_changes_between_members_as_percent_of_their_mean_size": 51.8}}}, {"quantity": "the path's highest free energy above the separate reactants at 25 °C, in kJ/mol", "methods_and_checks": ["Each cluster is a free molecule, whose name gives the bond that breaks after a dash, or as atoms 1 and 2 of its SMILES, and one step's rate isn't a film's etch rate. The functionals' values are def2-TZVPD single points by PySCF 2.15.1, in SMD water unless another continuum is named, on B3LYP-D4's structures, which a learned potential proposed, and with B3LYP-D4's vibrations. Any CCSD(T) is Psi4 1.11's DLPNO, with MP2's correction to the basis limit and ωB97M-V's solvation. The separate reactants are the cluster alone, and the etchant with its waters, each at 1 mol/L but for water, which is pure. Every method's barrier is along the path whose top is the lowest found by ωB97M-V, though it may start from a minimum beside that path, and every method's highest free energy is on that same path, which needn't be the lowest by the other methods. These calculations missed their check against measurements. ωB97M-V's barriers are 13 kJ/mol (17%) off on average for molecules in water, and order 49 of 53 clearly different pairs rightly, but its differences are about as far off as the measured ones are large. Against films' etch rates it's 27 kJ/mol (30%) off for Si, Ge and their compounds, and 44 (54%) too low for metals' oxides. It orders only 24 of 35 clear pairs of films rightly, and wrongly makes nitride faster than silica in dilute HF, and Ge slower than Si in H₂O₂.", "A metal starts with at most four neighbours here, fewer than it has in many solids, and so may react far more easily than its film. Its levels include its uptake of water, which is taken to be fast, so they aren't like for like with a nonmetal's. It can take up only the case's own few waters, which it shares with any second metal, so it may still have too few."], "members": [{"member": "VO(OH)₂–OVO(OH)₂", "ωB97M-V": 44.9, "PBE0-D3(BJ)": 56.1, "r²SCAN-D4": 48.3, "LC-ωPBE-D3(BJ)": 46.1, "ωB97M-V in C-PCM": 50.4}, {"member": "NbO(OH)₂–ONbO(OH)₂", "ωB97M-V": 2.9, "PBE0-D3(BJ)": 20.0, "r²SCAN-D4": 0.0, "LC-ωPBE-D3(BJ)": 6.9, "ωB97M-V in C-PCM": -17.5}, {"member": "TaO(OH)₂–OTaO(OH)₂", "ωB97M-V": -38.3, "PBE0-D3(BJ)": -16.5, "r²SCAN-D4": -39.9, "LC-ωPBE-D3(BJ)": -40.5, "ωB97M-V in C-PCM": -75.4}], "agreement": {"margin": 4.0, "all methods": {"on_each_member's_sign": {"agree": 2, "disagree": 1}, "on_each_pair's_order": {"agree": 3, "disagree": 0}}, "PBE0-D3(BJ) against ωB97M-V": {"on_each_member's_sign": {"agree": 2, "disagree": 0, "too_close_to_tell": 1}, "on_each_pair's_order": {"agree": 3, "disagree": 0}, "mean_difference": 16.7, "mean_absolute_difference_as_percent_of_the_mean_size": 58.2, "mean_absolute_difference_in_changes_between_members_as_percent_of_their_mean_size": 12.7}, "r²SCAN-D4 against ωB97M-V": {"on_each_member's_sign": {"agree": 2, "disagree": 0, "too_close_to_tell": 1}, "on_each_pair's_order": {"agree": 3, "disagree": 0}, "mean_difference": -0.367, "mean_absolute_difference_as_percent_of_the_mean_size": 9.2, "mean_absolute_difference_in_changes_between_members_as_percent_of_their_mean_size": 7.6}, "LC-ωPBE-D3(BJ) against ωB97M-V": {"on_each_member's_sign": {"agree": 2, "disagree": 0, "too_close_to_tell": 1}, "on_each_pair's_order": {"agree": 3, "disagree": 0}, "mean_difference": 1.0, "mean_absolute_difference_as_percent_of_the_mean_size": 8.6, "mean_absolute_difference_in_changes_between_members_as_percent_of_their_mean_size": 7.5}, "ωB97M-V in C-PCM against ωB97M-V": {"on_each_member's_sign": {"agree": 2, "disagree": 0, "too_close_to_tell": 1}, "on_each_pair's_order": {"agree": 3, "disagree": 0}, "mean_difference": -17.3, "mean_absolute_difference_as_percent_of_the_mean_size": 73.2, "mean_absolute_difference_in_changes_between_members_as_percent_of_their_mean_size": 51.2}}}, {"quantity": "the free energy of the whole reaction with the neutral reagent, between separate molecules with no explicit water at 25 °C, in kJ/mol", "methods_and_checks": ["Each cluster is a free molecule, whose name gives the bond that breaks after a dash, or as atoms 1 and 2 of its SMILES, and one step's rate isn't a film's etch rate. The functionals' values are def2-TZVPD single points by PySCF 2.15.1, in SMD water unless another continuum is named, on B3LYP-D4's structures, which a learned potential proposed, and with B3LYP-D4's vibrations. Any CCSD(T) is Psi4 1.11's DLPNO, with MP2's correction to the basis limit and ωB97M-V's solvation. The separate reactants are the cluster alone, and the etchant with its waters, each at 1 mol/L but for water, which is pure.", "Against eight measured equilibria, ωB97M-V's net reactions are 28 kJ/mol (109%) too favourable for the four in which HF replaces a borate's OH, and 6 (47%) off on average for the rest."], "members": [{"member": "VO(OH)₂–OVO(OH)₂", "ωB97M-V": 3.1, "PBE0-D3(BJ)": 6.6, "r²SCAN-D4": 6.1, "LC-ωPBE-D3(BJ)": 4.8, "CCSD(T)": 17.9, "ωB97M-V in C-PCM": 2.6}, {"member": "NbO(OH)₂–ONbO(OH)₂", "ωB97M-V": 4.1, "PBE0-D3(BJ)": 6.9, "r²SCAN-D4": 5.4, "LC-ωPBE-D3(BJ)": 6.3, "CCSD(T)": 16.7, "ωB97M-V in C-PCM": 4.9}, {"member": "TaO(OH)₂–OTaO(OH)₂", "ωB97M-V": 5.1, "PBE0-D3(BJ)": 6.6, "r²SCAN-D4": 5.2, "LC-ωPBE-D3(BJ)": 6.6, "CCSD(T)": 13.6, "ωB97M-V in C-PCM": 5.5}], "agreement": {"margin": 4.0, "all methods": {"on_each_member's_sign": {"agree": 2, "disagree": 0, "too_close_to_tell": 1}, "on_each_pair's_order": {"agree": 0, "disagree": 0, "too_close_to_tell": 3}}, "PBE0-D3(BJ) against ωB97M-V": {"on_each_member's_sign": {"agree": 2, "disagree": 0, "too_close_to_tell": 1}, "on_each_pair's_order": {"agree": 0, "disagree": 0, "too_close_to_tell": 3}, "mean_difference": 2.6, "mean_absolute_difference_as_percent_of_the_mean_size": 63.4, "mean_absolute_difference_in_changes_between_members_as_percent_of_their_mean_size": null}, "r²SCAN-D4 against ωB97M-V": {"on_each_member's_sign": {"agree": 2, "disagree": 0, "too_close_to_tell": 1}, "on_each_pair's_order": {"agree": 0, "disagree": 0, "too_close_to_tell": 3}, "mean_difference": 1.47, "mean_absolute_difference_as_percent_of_the_mean_size": 35.8, "mean_absolute_difference_in_changes_between_members_as_percent_of_their_mean_size": null}, "LC-ωPBE-D3(BJ) against ωB97M-V": {"on_each_member's_sign": {"agree": 2, "disagree": 0, "too_close_to_tell": 1}, "on_each_pair's_order": {"agree": 0, "disagree": 0, "too_close_to_tell": 3}, "mean_difference": 1.8, "mean_absolute_difference_as_percent_of_the_mean_size": 43.9, "mean_absolute_difference_in_changes_between_members_as_percent_of_their_mean_size": null}, "CCSD(T) against ωB97M-V": {"on_each_member's_sign": {"agree": 2, "disagree": 0, "too_close_to_tell": 1}, "on_each_pair's_order": {"agree": 0, "disagree": 0, "too_close_to_tell": 3}, "mean_difference": 12.0, "mean_absolute_difference_as_percent_of_the_mean_size": 291.9, "mean_absolute_difference_in_changes_between_members_as_percent_of_their_mean_size": null}, "ωB97M-V in C-PCM against ωB97M-V": {"on_each_member's_sign": {"agree": 2, "disagree": 0, "too_close_to_tell": 1}, "on_each_pair's_order": {"agree": 0, "disagree": 0, "too_close_to_tell": 3}, "mean_difference": 0.233, "mean_absolute_difference_as_percent_of_the_mean_size": 13.8, "mean_absolute_difference_in_changes_between_members_as_percent_of_their_mean_size": null}}}]}